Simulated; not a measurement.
{"film": "amorphous In–Ga–Zn oxide (In:Ga:Zn = 2:2:1)", "defect": "none", "method": "Plane-wave PAW DFT in VASP 6.6.1, with the potentials In_d, Ga_d_GW, Zn, O and H, at 450 eV, in a periodic amorphous cell of about 72 metal atoms, made self-consistent at the one k-point (¼, ¼, ¼). Each run begins with a rough one in PBEsol, which in a charged cell gives a BRMIX warning, as it starts from neutral atoms. Every run is a single point at a structure that r²SCAN relaxed in our DFT code, in a cell that a learned potential had quenched. The O K edge is the absorption of X-rays by one O's 1s electron, in the dipole approximation, as the mean of three polarisations. The cell is made self-consistent, without spin, with a whole 1s electron or half of one taken from that O and from the cell, in the meta-GGA r²SCAN or LAK. With that density held, the empty levels are found at four special k-points. A line's energy is its level, plus the cost in total energy of the whole hole in the same functional, plus one constant for each method, which puts crystalline ZnO's highest peak at 537.6 eV, the median of seven published spectra, which span 1.1 eV. Lines are Gaussians, 1 eV wide at half height, and there are no vibrations or excitations of a second electron. Everything is for 528 to 548 eV. The edge is where the cross-section first reaches 0.25 Mb, the mean energy is weighted by it, and a peak is a maximum that stands out by 3% of the highest. An initial-state shift is the depth of r²SCAN's 1s level with no hole, less the mean in the perfect cell. The O were drawn at random. In, Ga and Zn count as bonded to O within 2.65, 2.35 and 2.5 Å, and to H within 2.45, 2.2 and 2.25, and H to O within 1.3.", "film's_making": "The film is modelled by 8 cubic, periodic and stoichiometric cells of 168 atoms, with no surface and no hydrogen of their own. A learned potential cooled each from a melt, at 10 K/ps from 1,900 to 700 K, at no pressure. r²SCAN relaxed the cells to zero pressure, though a cube keeps a shear stress of about 1 GPa, and aged them: it put a vacancy (neutral, and +2) or a proton at each O, or a hydride beside each metal atom, relaxed, undid that and relaxed again, and kept any form that was over 0.04 eV lower with no O–O or metal–metal bond. A wider search can still find lower ones. A sputtered or ALD film isn't made so, and its structure may differ.", "known_errors": "At three sites in r²SCAN with a whole hole, a 3×3×3 mesh in place of the four k-points changed the cross-section by 1% on average, and moved the edge and peaks by at most 0.1 eV, though a faint peak can come or go. No larger cell was tried, and no second code has repeated a spectrum.", "lab_check": "Six measured peaks of crystalline β-Ga₂O₃, In₂O₃ and Mg(OH)₂ were compared with our nearest ones. On the scale that we had fixed beforehand, from the highest peaks of ZnO and MgO, r²SCAN's with a whole hole were 1.0 eV off on average, or 30% of the peaks' spacing, which misses our bar of 15%. That matched different peaks of MgO, so after seeing the spectra we set the scale here on ZnO alone. On it the miss is 0.5 eV (15%) with a whole hole in either functional, which is no fresh test. Half a hole does as well on the oxides, but gives no separate first peak in the hydroxide. The heights weren't checked, and we found no measured spectrum of a film like these or of a defect.", "series": "O K edges: perfect cells of amorphous In–Ga–Zn oxide (In:Ga:Zn = 2:2:1)", "cell": {"name": "cell 1", "atoms": "In28 Ga28 Zn14 O98", "side_Å": 12.92, "film's_density_g/cm³": 5.88}, "atoms": [{"O": "atom 152", "neighbours_(and_how_many_O_each_metal_has)": "Ga at 1.88 Å (5 O), In at 2.09 Å (5 O), In at 2.23 Å (6 O)", "initial-state_shift_in_r²SCAN_eV": -0.37, "cross-section_in_Mb_at_every_0.5_eV_from_528_eV": {"r²SCAN, whole hole": "0.00 0.00 0.00 0.00 0.01 0.03 0.09 0.21 0.41 0.60 0.68 0.78 0.89 0.89 0.73 0.72 0.82 0.81 0.75 0.74 0.74 0.66 0.59 0.57 0.58 0.53 0.47 0.47 0.47 0.43 0.38 0.31 0.30 0.32 0.35 0.35 0.36 0.37 0.36 0.36 0.37"}, "peaks_in_eV_(and_Mb)": {"r²SCAN, whole hole": "534.2 (0.91), 536.2 (0.83)", "r²SCAN, half a hole": "534.0 (0.80), 536.1 (0.99)", "LAK, whole hole": "534.3 (0.91), 536.1 (0.81)"}, "edge_eV": {"r²SCAN, whole hole": 531.62, "r²SCAN, half a hole": 531.47, "LAK, whole hole": 531.57}, "mean_energy_eV": {"r²SCAN, whole hole": 538.48, "r²SCAN, half a hole": 538.71, "LAK, whole hole": 538.48}}, {"O": "atom 99", "neighbours_(and_how_many_O_each_metal_has)": "Ga at 1.84 Å (4 O), Ga at 1.90 Å (5 O), In at 2.34 Å (6 O)", "initial-state_shift_in_r²SCAN_eV": 0.35, "cross-section_in_Mb_at_every_0.5_eV_from_528_eV": {"r²SCAN, whole hole": "0.00 0.00 0.00 0.00 0.00 0.00 0.01 0.04 0.12 0.30 0.59 0.93 1.11 1.09 0.91 0.75 0.82 1.01 1.02 0.94 0.86 0.73 0.60 0.53 0.52 0.52 0.48 0.40 0.35 0.32 0.27 0.27 0.28 0.28 0.26 0.26 0.28 0.26 0.26 0.32 0.39"}, "peaks_in_eV_(and_Mb)": {"r²SCAN, whole hole": "534.2 (1.13), 536.7 (1.04)", "r²SCAN, half a hole": "534.5 (1.03), 537.7 (1.20)", "LAK, whole hole": "534.1 (1.09), 536.7 (1.02)"}, "edge_eV": {"r²SCAN, whole hole": 532.39, "r²SCAN, half a hole": 532.41, "LAK, whole hole": 532.33}, "mean_energy_eV": {"r²SCAN, whole hole": 538.25, "r²SCAN, half a hole": 538.61, "LAK, whole hole": 538.23}}, {"O": "atom 166", "neighbours_(and_how_many_O_each_metal_has)": "Ga at 1.82 Å (4 O), Zn at 2.04 Å (5 O), In at 2.20 Å (6 O)", "initial-state_shift_in_r²SCAN_eV": 0.28, "cross-section_in_Mb_at_every_0.5_eV_from_528_eV": {"r²SCAN, whole hole": "0.00 0.00 0.00 0.00 0.00 0.00 0.03 0.08 0.20 0.46 0.83 1.10 1.18 1.00 0.86 0.88 0.93 0.85 0.75 0.74 0.73 0.71 0.69 0.61 0.51 0.44 0.37 0.30 0.25 0.23 0.23 0.24 0.27 0.25 0.24 0.30 0.35 0.40 0.44 0.44 0.46"}, "peaks_in_eV_(and_Mb)": {"r²SCAN, whole hole": "533.9 (1.18), 535.9 (0.93)", "r²SCAN, half a hole": "534.1 (1.13), 535.7 (1.04), 538.5 (1.03)", "LAK, whole hole": "533.9 (1.14), 535.9 (0.89), 544.0 (0.27)"}, "edge_eV": {"r²SCAN, whole hole": 532.13, "r²SCAN, half a hole": 532.1, "LAK, whole hole": 532.06}, "mean_energy_eV": {"r²SCAN, whole hole": 538.22, "r²SCAN, half a hole": 538.49, "LAK, whole hole": 538.19}}, {"O": "atom 122", "neighbours_(and_how_many_O_each_metal_has)": "Ga at 1.81 Å (4 O), Ga at 1.92 Å (5 O), In at 2.18 Å (6 O)", "initial-state_shift_in_r²SCAN_eV": 0.07, "cross-section_in_Mb_at_every_0.5_eV_from_528_eV": {"r²SCAN, whole hole": "0.00 0.00 0.00 0.00 0.00 0.00 0.02 0.07 0.17 0.32 0.52 0.70 0.82 0.89 1.00 1.09 1.10 1.07 1.08 1.00 0.81 0.63 0.57 0.59 0.53 0.46 0.41 0.37 0.36 0.34 0.35 0.38 0.39 0.35 0.28 0.26 0.25 0.23 0.22 0.23 0.24"}, "peaks_in_eV_(and_Mb)": {"r²SCAN, whole hole": "535.8 (1.11), 543.9 (0.39)", "r²SCAN, half a hole": "537.2 (1.39), 543.6 (0.49)", "LAK, whole hole": "535.8 (1.11), 539.6 (0.58), 543.9 (0.37)"}, "edge_eV": {"r²SCAN, whole hole": 532.29, "r²SCAN, half a hole": 532.31, "LAK, whole hole": 532.26}, "mean_energy_eV": {"r²SCAN, whole hole": 538.25, "r²SCAN, half a hole": 538.66, "LAK, whole hole": 538.22}}, {"O": "atom 141", "neighbours_(and_how_many_O_each_metal_has)": "Ga at 1.83 Å (4 O), Ga at 1.87 Å (4 O), In at 2.32 Å (6 O)", "initial-state_shift_in_r²SCAN_eV": -0.14, "cross-section_in_Mb_at_every_0.5_eV_from_528_eV": {"r²SCAN, whole hole": "0.00 0.00 0.00 0.00 0.00 0.00 0.02 0.08 0.17 0.33 0.63 0.89 0.94 0.89 0.82 0.75 0.72 0.79 0.91 1.01 1.03 0.86 0.68 0.57 0.52 0.49 0.46 0.43 0.41 0.37 0.34 0.34 0.37 0.38 0.39 0.39 0.37 0.35 0.36 0.37 0.36"}, "peaks_in_eV_(and_Mb)": {"r²SCAN, whole hole": "533.9 (0.94), 537.8 (1.04), 545.3 (0.40)", "r²SCAN, half a hole": "534.3 (0.84), 538.0 (1.23), 544.9 (0.49)", "LAK, whole hole": "533.7 (0.90), 537.8 (0.98)"}, "edge_eV": {"r²SCAN, whole hole": 532.29, "r²SCAN, half a hole": 532.24, "LAK, whole hole": 532.19}, "mean_energy_eV": {"r²SCAN, whole hole": 538.71, "r²SCAN, half a hole": 539.08, "LAK, whole hole": 538.67}}, {"O": "atom 117", "neighbours_(and_how_many_O_each_metal_has)": "Ga at 1.88 Å (4 O), In at 2.09 Å (5 O), In at 2.18 Å (6 O)", "initial-state_shift_in_r²SCAN_eV": 0.24, "cross-section_in_Mb_at_every_0.5_eV_from_528_eV": {"r²SCAN, whole hole": "0.00 0.00 0.00 0.00 0.00 0.01 0.05 0.15 0.34 0.65 0.96 1.03 0.90 0.75 0.72 0.80 0.88 0.94 0.91 0.81 0.70 0.66 0.65 0.54 0.43 0.36 0.30 0.26 0.25 0.27 0.31 0.33 0.33 0.33 0.33 0.36 0.38 0.39 0.40 0.40 0.39"}, "peaks_in_eV_(and_Mb)": {"r²SCAN, whole hole": "533.3 (1.04), 536.6 (0.94)", "r²SCAN, half a hole": "533.6 (1.01), 536.7 (1.15)", "LAK, whole hole": "533.3 (1.01), 536.4 (0.88)"}, "edge_eV": {"r²SCAN, whole hole": 531.79, "r²SCAN, half a hole": 531.75, "LAK, whole hole": 531.77}, "mean_energy_eV": {"r²SCAN, whole hole": 538.25, "r²SCAN, half a hole": 538.48, "LAK, whole hole": 538.22}}, {"O": "atom 134", "neighbours_(and_how_many_O_each_metal_has)": "Zn at 1.91 Å (4 O), In at 2.14 Å (6 O), In at 2.18 Å (5 O), In at 2.25 Å (6 O)", "initial-state_shift_in_r²SCAN_eV": -0.42, "cross-section_in_Mb_at_every_0.5_eV_from_528_eV": {"r²SCAN, whole hole": "0.00 0.00 0.00 0.00 0.00 0.02 0.06 0.18 0.37 0.54 0.70 0.79 0.78 0.70 0.67 0.66 0.67 0.75 0.82 0.84 0.90 0.94 0.88 0.71 0.58 0.53 0.48 0.40 0.34 0.34 0.36 0.35 0.33 0.38 0.42 0.40 0.38 0.40 0.39 0.35 0.30"}, "peaks_in_eV_(and_Mb)": {"r²SCAN, whole hole": "533.6 (0.80), 538.5 (0.94), 545.0 (0.42)", "r²SCAN, half a hole": "533.6 (0.82), 538.5 (1.15), 546.5 (0.47)", "LAK, whole hole": "533.7 (0.78), 538.5 (0.89), 544.9 (0.40)"}, "edge_eV": {"r²SCAN, whole hole": 531.69, "r²SCAN, half a hole": 531.54, "LAK, whole hole": 531.66}, "mean_energy_eV": {"r²SCAN, whole hole": 538.68, "r²SCAN, half a hole": 538.89, "LAK, whole hole": 538.66}}, {"O": "atom 85", "neighbours_(and_how_many_O_each_metal_has)": "Ga at 1.89 Å (4 O), In at 2.12 Å (6 O), In at 2.31 Å (5 O)", "initial-state_shift_in_r²SCAN_eV": 0.52, "cross-section_in_Mb_at_every_0.5_eV_from_528_eV": {"r²SCAN, whole hole": "0.00 0.00 0.00 0.00 0.00 0.00 0.03 0.09 0.28 0.65 1.05 1.32 1.32 1.03 0.68 0.56 0.65 0.81 0.88 0.81 0.72 0.59 0.52 0.50 0.45 0.41 0.37 0.34 0.29 0.25 0.25 0.26 0.28 0.28 0.28 0.28 0.27 0.28 0.33 0.40 0.46"}, "peaks_in_eV_(and_Mb)": {"r²SCAN, whole hole": "533.7 (1.36), 536.9 (0.88)", "r²SCAN, half a hole": "533.9 (1.31), 537.0 (1.13)", "LAK, whole hole": "533.7 (1.31), 536.9 (0.85)"}, "edge_eV": {"r²SCAN, whole hole": 531.95, "r²SCAN, half a hole": 531.76, "LAK, whole hole": 531.93}, "mean_energy_eV": {"r²SCAN, whole hole": 537.93, "r²SCAN, half a hole": 538.13, "LAK, whole hole": 537.94}}], "mean_spectrum_of_those_atoms": {"cross-section_in_Mb_at_every_0.5_eV_from_528_eV": {"r²SCAN, whole hole": "0.00 0.00 0.00 0.00 0.00 0.01 0.04 0.11 0.26 0.48 0.75 0.94 0.99 0.91 0.80 0.78 0.83 0.88 0.89 0.86 0.81 0.72 0.65 0.58 0.51 0.47 0.42 0.37 0.34 0.32 0.31 0.31 0.32 0.32 0.32 0.33 0.33 0.34 0.34 0.36 0.37", "r²SCAN, half a hole": "0.00 0.00 0.00 0.00 0.01 0.03 0.07 0.15 0.28 0.45 0.65 0.83 0.91 0.89 0.84 0.85 0.92 1.01 1.07 1.09 1.05 0.98 0.88 0.78 0.71 0.64 0.56 0.49 0.44 0.41 0.39 0.39 0.38 0.37 0.38 0.37 0.37 0.38 0.40 0.41 0.41", "LAK, whole hole": "0.00 0.00 0.00 0.00 0.00 0.01 0.05 0.12 0.27 0.49 0.75 0.92 0.96 0.89 0.80 0.77 0.81 0.85 0.86 0.82 0.76 0.67 0.61 0.55 0.50 0.46 0.41 0.37 0.34 0.32 0.31 0.31 0.31 0.31 0.31 0.32 0.33 0.33 0.34 0.35 0.36"}, "peaks_in_eV_(and_Mb)": {"r²SCAN, whole hole": "533.9 (1.00), 536.8 (0.89)", "r²SCAN, half a hole": "534.1 (0.92), 537.5 (1.09)", "LAK, whole hole": "533.9 (0.96), 536.7 (0.86)"}, "edge_eV": {"r²SCAN, whole hole": 531.98, "r²SCAN, half a hole": 531.91, "LAK, whole hole": 531.95}, "mean_energy_eV": {"r²SCAN, whole hole": 538.35, "r²SCAN, half a hole": 538.63, "LAK, whole hole": 538.33}}, "run_times": ["r²SCAN ground state, with core levels and field gradients, in VASP (168 atoms): 822 s on 16 vCPUs (Intel Xeon).", "r²SCAN single point with a core hole, and its absorption at that density, in VASP, 8 runs (168 atoms): 1,562 to 4,917 s each on 16 vCPUs (AMD EPYC, Intel Xeon).", "r²SCAN single point with half a core hole, and its absorption at that density, in VASP, 8 runs (168 atoms): 1,356 to 2,914 s each on 16 vCPUs (AMD EPYC, Intel Xeon).", "LAK single point with a core hole, and its absorption at that density, in VASP, 8 runs (168 atoms): 1,496 to 3,668 s each on 16 vCPUs (AMD EPYC, Intel Xeon).", "LAK ground state, with core levels and field gradients, in VASP (168 atoms): 872 s on 16 vCPUs (AMD EPYC)."]}